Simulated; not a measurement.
{"material": "amorphous SiO₂/largely crystalline HfO₂ with an oxide layer of Te", "family": "dipole layers between amorphous silica and largely crystalline hafnia", "design": {"dopant": "Te", "codopant": null, "share": 50}, "added_cations_1e14_per_cm2": {"Te": 7.26}, "method": "Learned potentials made this structure. NEP89 quenched the two films, and PET-MAD relaxed them, and then, with every mass set to 25 u, melted the middle of the stack at 5000 K, held it at 3200 K for 4.5 ps, cooled it to 1400 K in 9 ps and then to 100 K, and relaxed it. r²SCAN at 500 eV (PAW, Γ point, dipole correction) then relaxed it for up to 12 steps, towards 0.12 eV/Å. Atoms tagged 0 stayed where the potentials put them, and those tagged 2 moved as one body. The undoped stacks' and crystalline oxides' values were calculated beforehand in the DFT code, with the same PAW files. A threshold shift is the vacuum step of a blank, which is the same stack with a layer of HfO₂, less this stack's.", "check_against_measurements": "This method missed its check: for six elements, differences between mean shifts were 0.32 V off, where 0.25 was allowed and predicting no change gives 0.44. That supports a large change's direction, and not its size. The other quantities are unchecked. No measured shift was compared for Te.", "limits": "There is no silicon channel, gate metal or fixed charge, and the layer was put at the interface by hand. The potentials have no explicit long-range electrostatics. PET-MAD's energies favour large dipoles more than r²SCAN's do, so it probably exaggerates differences between layers. The slab's free faces can set its gap. The melt's height is fixed by an assumed volume for each oxide, which the added thickness mostly repeats.", "note": "This is one small glass. Its step scatters from glass to glass by 0.6 to 1.2 V, depending on the layer, so only the mean of many is a prediction. A state's shares are as the DFT code divides it among the atoms, and another division would give other shares.", "zero_of_the_shifts": "The blank only adds HfO₂ to HfO₂, which should shift nothing, yet its vacuum step lies 0.26 ± 0.05 V from that of the stack with no layer, for an unknown cause. So the zero of these shifts is unsure by about that much, and those from the blank were mostly more negative than the measured ones.", "threshold_shift_of_all_cells_V": {"mean": -0.907, "standard_error": 0.072, "cells": 128, "mean_from_the_stack_with_no_layer": -0.642}, "r2SCAN": {"vacuum_step_hafnia_less_silica_eV": -0.138, "slab_gap_eV": 1.895, "highest_filled_state_shares": {"O": 0.94, "Si": 0.0, "Hf": 0.04, "Te": 0.02}, "lowest_empty_state_shares": {"O": 0.47, "Si": 0.02, "Hf": 0.0, "Te": 0.5}, "threshold_shift_V": -0.596, "largest_force_left_eV_per_angstrom": 0.05, "dopants": {"Te": {"effective_coordination_number": 3.35, "oxygen_bond_angstrom": 1.934, "share_of_its_oxygens_on_Si": 0.32, "share_of_its_oxygens_on_Hf": 0.48}}, "Si_O_Si_bridges": 44, "oxygens_on_one_Si": 8, "O_O_bonds": 0}, "structure_from_the_learned_potentials": {"cell_angstrom": [10.5, 10.5, 30.0], "elements": "O O Si O O O O O O O Si O O O Si Si O O Si Si O O Si Si O O Si O Si Si O Si Si Si Si Si O Si Si O Si O Si O O O O O Si O O O O O O Si O O O O O O O Si O O Si O O O O O O Hf Hf Hf O O O Hf O O O O O Hf O O O Hf Hf Hf O O O Hf O O O O O Hf O O O O O O O Hf O O O O Hf O Hf O O Hf Hf O O O Hf O O O O O Hf O Hf Hf Hf Hf O Hf O O O Hf O Hf O Te Te O O O O O Te Te O O O O Te Te O O Te Te O O O O", "tags": "101000101101001011110110100000111000111111111010111100001000001000010111221122212111221111121222212112122121221211111212211122222221111211122221111111111111111111111111", "positions_angstrom": [[8.208, 7.045, 12.408], [10.096, 2.97, 6.077], [1.44, 10.1, 11.482], [10.276, 7.886, 8.2], [8.275, 9.634, 7.557], [0.673, 5.413, 7.319], [8.29, 4.682, 10.452], [6.567, 9.819, 5.412], [1.126, 6.276, 9.692], [0.001, 10.046, 12.228], [7.968, 6.648, 6.426], [8.102, 2.196, 15.296], [10.433, 0.871, 7.622], [6.603, 4.826, 8.418], [5.88, 9.661, 13.217], [10.237, 1.318, 6.067], [6.694, 1.554, 10.558], [4.27, 2.622, 12.727], [7.42, 1.718, 13.901], [1.755, 5.134, 10.63], [8.426, 7.992, 5.57], [2.808, 5.602, 14.905], [5.48, 3.749, 12.524], [3.906, 7.888, 7.976], [2.747, 6.104, 11.464], [9.047, 0.356, 5.443], [1.273, 0.52, 8.453], [5.052, 3.951, 6.597], [8.095, 9.594, 5.944], [8.754, 8.41, 8.509], [5.764, 4.217, 10.982], [3.348, 7.606, 11.166], [3.102, 2.502, 9.617], [2.573, 0.771, 5.913], [4.541, 2.48, 7.048], [5.128, 10.182, 6.077], [2.296, 8.764, 11.554], [9.717, 10.385, 13.592], [7.467, 7.821, 11.239], [6.765, 9.182, 11.892], [6.773, 5.11, 10.043], [4.622, 5.54, 19.264], [3.719, 1.184, 12.178], [2.8, 3.989, 10.148], [2.142, 0.773, 12.412], [2.347, 10.496, 7.348], [6.806, 2.968, 13.129], [4.578, 6.407, 7.827], [9.591, 3.806, 10.113], [0.529, 7.518, 15.553], [6.585, 6.698, 10.443], [0.382, 4.318, 10.971], [7.896, 7.128, 7.995], [5.435, 1.147, 6.759], [3.135, 2.264, 6.251], [9.962, 4.317, 7.04], [6.498, 0.427, 14.081], [4.354, 2.448, 8.654], [2.32, 7.533, 7.738], [6.473, 6.124, 6.069], [8.878, 5.3, 6.316], [1.109, 0.936, 5.232], [3.932, 8.049, 9.667], [0.96, 6.769, 8.213], [9.624, 3.639, 8.486], [4.681, 8.892, 6.963], [5.628, 5.337, 7.22], [1.746, 2.012, 8.911], [3.78, 10.468, 5.153], [8.42, 8.568, 10.08], [3.644, 1.347, 10.594], [1.069, 10.254, 9.869], [5.771, 5.636, 22.836], [7.026, 2.134, 24.417], [0.465, 6.274, 17.393], [6.006, 2.073, 20.726], [8.494, 5.638, 23.023], [5.772, 2.135, 22.835], [5.734, 0.385, 24.792], [3.361, 7.213, 19.255], [5.732, 7.391, 24.792], [3.427, 3.943, 17.216], [4.559, 10.396, 12.627], [10.112, 5.67, 19.199], [0.479, 3.887, 24.784], [9.61, 7.386, 23.31], [0.428, 7.174, 12.787], [9.924, 7.338, 21.178], [7.162, 3.864, 20.921], [3.387, 0.516, 19.502], [8.72, 0.292, 19.502], [7.028, 9.133, 24.417], [9.891, 0.419, 21.192], [3.246, 2.137, 23.032], [5.774, 9.131, 22.834], [9.608, 3.886, 23.309], [0.48, 0.386, 24.785], [7.495, 5.63, 19.249], [8.496, 9.135, 23.024], [4.645, 3.858, 21.185], [7.183, 7.388, 20.964], [4.358, 7.389, 23.322], [10.123, 9.135, 19.299], [8.175, 7.384, 24.84], [2.92, 3.886, 24.844], [4.654, 7.507, 20.972], [5.732, 3.889, 24.792], [1.916, 3.866, 20.856], [8.173, 3.886, 24.836], [1.771, 9.135, 24.417], [9.815, 3.819, 21.068], [0.478, 7.386, 24.785], [3.19, 8.389, 14.808], [1.974, 7.27, 20.879], [5.997, 5.692, 20.713], [7.491, 2.068, 19.226], [0.771, 2.089, 20.62], [0.522, 5.63, 22.828], [4.768, 7.711, 17.673], [1.772, 5.634, 24.416], [7.027, 5.636, 24.417], [1.918, 0.445, 20.98], [4.609, 0.414, 21.201], [10.426, 0.68, 14.833], [9.609, 0.387, 23.311], [3.244, 9.139, 23.032], [2.919, 0.387, 24.847], [3.244, 5.638, 23.03], [0.518, 2.134, 22.83], [8.175, 0.385, 24.839], [4.36, 0.387, 23.323], [2.611, 9.151, 19.432], [8.726, 7.41, 19.425], [0.962, 9.1, 20.756], [6.155, 9.132, 20.734], [4.36, 3.889, 23.32], [2.186, 2.104, 19.071], [3.402, 3.828, 19.369], [5.8, 8.497, 14.326], [0.521, 9.132, 22.83], [8.492, 2.136, 23.023], [1.773, 2.136, 24.416], [2.918, 7.386, 24.845], [0.852, 5.611, 20.75], [9.017, 9.059, 14.132], [5.286, 9.433, 17.21], [9.614, 1.62, 16.405], [8.644, 1.035, 12.957], [5.207, 9.956, 19.046], [2.092, 7.586, 17.454], [9.493, 2.27, 10.662], [10.053, 1.85, 19.024], [1.857, 8.855, 16.035], [9.544, 7.124, 13.912], [4.698, 2.198, 19.21], [7.557, 9.079, 19.139], [2.074, 5.605, 18.938], [8.768, 0.239, 17.218], [2.387, 3.956, 15.687], [8.49, 3.857, 19.483], [9.227, 7.14, 17.47], [0.673, 4.534, 16.377], [8.3, 0.795, 10.689], [4.517, 6.835, 14.207], [7.212, 0.35, 20.995], [5.177, 5.033, 13.424], [3.565, 10.253, 17.082], [4.466, 7.576, 12.383]]}, "structure_after_r2SCAN": {"cell_angstrom": [10.5, 10.5, 30.0], "elements": "O O Si O O O O O O O Si O O O Si Si O O Si Si O O Si Si O O Si O Si Si O Si Si Si Si Si O Si Si O Si O Si O O O O O Si O O O O O O Si O O O O O O O Si O O Si O O O O O O Hf Hf Hf O O O Hf O O O O O Hf O O O Hf Hf Hf O O O Hf O O O O O Hf O O O O O O O Hf O O O O Hf O Hf O O Hf Hf O O O Hf O O O O O Hf O Hf Hf Hf Hf O Hf O O O Hf O Hf O Te Te O O O O O Te Te O O O O Te Te O O Te Te O O O O", "tags": "101000101101001011110110100000111000111111111010111100001000001000010111221122212111221111121222212112122121221211111212211122222221111211122221111111111111111111111111", "positions_angstrom": [[7.984, 7.0, 12.428], [10.096, 2.97, 6.077], [1.465, 10.038, 11.434], [10.276, 7.886, 8.2], [8.275, 9.634, 7.557], [0.673, 5.413, 7.319], [8.306, 4.773, 10.423], [6.567, 9.819, 5.412], [1.119, 6.235, 9.673], [-0.005, 9.972, 12.093], [7.968, 6.648, 6.426], [8.272, 2.298, 15.123], [10.433, 0.871, 7.622], [6.603, 4.826, 8.418], [5.915, 9.731, 13.186], [10.237, 1.318, 6.067], [6.605, 1.565, 10.6], [4.298, 2.557, 12.62], [7.488, 1.786, 13.821], [1.744, 5.12, 10.638], [8.426, 7.992, 5.57], [2.818, 5.754, 14.574], [5.486, 3.711, 12.452], [3.906, 7.888, 7.976], [2.754, 6.091, 11.442], [9.047, 0.356, 5.443], [1.273, 0.52, 8.453], [5.052, 3.951, 6.597], [8.095, 9.594, 5.944], [8.754, 8.41, 8.509], [5.768, 4.258, 10.941], [3.402, 7.573, 11.15], [3.089, 2.485, 9.606], [2.573, 0.771, 5.913], [4.541, 2.48, 7.048], [5.128, 10.182, 6.077], [2.337, 8.717, 11.538], [9.72, 10.327, 13.453], [7.408, 7.836, 11.21], [6.777, 9.243, 11.843], [6.774, 5.156, 10.025], [4.742, 5.471, 18.702], [3.719, 1.128, 12.105], [2.791, 3.955, 10.182], [2.147, 0.716, 12.374], [2.347, 10.496, 7.348], [6.862, 3.015, 13.024], [4.578, 6.407, 7.827], [9.568, 3.829, 10.111], [0.616, 7.598, 15.13], [6.542, 6.748, 10.348], [0.379, 4.282, 10.973], [7.896, 7.128, 7.995], [5.435, 1.147, 6.759], [3.135, 2.264, 6.251], [9.962, 4.317, 7.04], [6.507, 0.536, 14.007], [4.354, 2.448, 8.654], [2.32, 7.533, 7.738], [6.473, 6.124, 6.069], [8.878, 5.3, 6.316], [1.109, 0.936, 5.232], [3.954, 8.056, 9.648], [0.96, 6.769, 8.213], [9.624, 3.639, 8.486], [4.681, 8.892, 6.963], [5.628, 5.337, 7.22], [1.728, 2.021, 8.891], [3.78, 10.468, 5.153], [8.42, 8.553, 10.079], [3.599, 1.264, 10.52], [1.112, 10.204, 9.825], [5.872, 5.557, 22.286], [7.127, 2.055, 23.868], [0.589, 6.226, 16.87], [6.124, 1.994, 20.192], [8.596, 5.559, 22.473], [5.873, 2.056, 22.285], [5.835, 0.306, 24.242], [3.488, 7.15, 18.694], [5.834, 7.312, 24.242], [3.545, 3.848, 16.638], [4.567, 10.362, 12.559], [10.241, 5.613, 18.666], [0.58, 3.808, 24.234], [9.712, 7.308, 22.76], [0.195, 7.039, 12.429], [10.046, 7.26, 20.631], [7.274, 3.81, 20.382], [3.507, 0.431, 18.988], [8.804, 0.171, 18.976], [7.129, 9.054, 23.868], [10.011, 0.34, 20.633], [3.348, 2.058, 22.482], [5.876, 9.053, 22.284], [9.71, 3.808, 22.76], [0.581, 0.307, 24.235], [7.599, 5.546, 18.703], [8.597, 9.057, 22.474], [4.75, 3.784, 20.62], [7.3, 7.295, 20.432], [4.46, 7.31, 22.772], [10.227, 9.03, 18.745], [8.277, 7.306, 24.29], [3.022, 3.808, 24.294], [4.764, 7.425, 20.42], [5.834, 3.81, 24.243], [2.027, 3.787, 20.307], [8.275, 3.808, 24.286], [1.872, 9.056, 23.867], [9.909, 3.712, 20.48], [0.58, 7.308, 24.235], [3.196, 8.3, 14.338], [2.105, 7.201, 20.316], [6.097, 5.618, 20.171], [7.655, 2.002, 18.746], [0.9, 2.005, 20.08], [0.623, 5.552, 22.278], [4.912, 7.646, 17.072], [1.874, 5.555, 23.866], [7.129, 5.558, 23.867], [2.038, 0.373, 20.452], [4.717, 0.36, 20.665], [10.539, 0.618, 14.596], [9.71, 0.308, 22.762], [3.345, 9.06, 22.482], [3.021, 0.308, 24.297], [3.346, 5.559, 22.48], [0.62, 2.056, 22.28], [8.276, 0.306, 24.289], [4.461, 0.308, 22.773], [2.678, 9.096, 18.861], [8.83, 7.324, 18.884], [1.063, 9.024, 20.211], [6.255, 9.034, 20.21], [4.462, 3.81, 22.77], [2.314, 2.029, 18.528], [3.525, 3.748, 18.831], [5.805, 8.616, 14.317], [0.622, 9.053, 22.28], [8.593, 2.057, 22.473], [1.874, 2.057, 23.866], [3.02, 7.308, 24.295], [0.984, 5.549, 20.212], [8.963, 9.022, 13.951], [5.513, 9.361, 16.689], [9.814, 1.623, 16.189], [8.644, 1.003, 12.835], [5.256, 9.785, 18.549], [2.225, 7.524, 16.95], [9.373, 2.305, 10.646], [10.222, 1.675, 18.423], [2.006, 8.888, 15.64], [9.495, 7.09, 13.75], [4.838, 2.11, 18.657], [7.644, 8.98, 18.596], [2.208, 5.525, 18.386], [8.848, 0.204, 16.78], [2.52, 3.967, 15.128], [8.584, 3.809, 18.937], [9.317, 7.02, 16.93], [0.824, 4.486, 15.839], [8.21, 0.823, 10.673], [4.545, 6.773, 14.13], [7.307, 0.253, 20.457], [5.056, 4.905, 13.408], [3.771, 10.135, 16.474], [4.588, 7.468, 12.285]]}, "run_times": ["melt and quench of 2 cells with the learned potential PET-MAD, 64 runs (168 atoms): 2,813 to 6,024 s each on 4 vCPUs (AMD EPYC, Intel Xeon).", "r²SCAN relaxation, 128 runs (168 atoms): 122 to 810 s each on 16 vCPUs (AMD EPYC, Intel Xeon).", "HSE06 single point, 4 runs (168 atoms): 427 to 714 s each on 16 vCPUs (AMD EPYC, Intel Xeon)."]}